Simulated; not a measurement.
{"formula": "Ba3ZrRuO7", "space_group": "I4mm", "property": "Mössbauer parameters", "of": {"nucleus": "99Ru"}, "method": {"name": "r²SCAN", "program": "dft", "known_error": "In our tests its isomer shifts missed 11 measured ones by 0.06 mm/s on average, of a range of 1.9."}, "notes": ["The parameters are for atoms at rest. Velocities are for the γ ray of 89.4 keV. The coupling is eQVzz, for the excited level's tabulated quadrupole moment Q of +231 mb (Stone, IAEA, INDC(NDS)-0833, 2021).", "The hyperfine field rests on the calculated magnetic order, leaves out its orbital and dipolar parts, which can be as large, and isn't given as a value. In our tests on two oxides, with parallel spins, it was 0.9 and 2.9 times the measured one.", "The isomer shift is against Ru metal, from the density at the nucleus by a straight line that is fitted to the measured shifts of 11 sites. Four of those are complex ions, which we calculated in salts of our own choice. We haven't compared this nucleus's calculated couplings with measured ones.", "The gradients are those of the magnetic state, whose order, uneven filling of the orbitals or slight distortion can give a site a gradient or an asymmetry that the structure's symmetry forbids.", "The gradient at Ru depends on how its open d shell is filled, which spin–orbit coupling, left out here, can change. In our tests on four salts of Fe with nearly degenerate d orbitals, the splittings were mostly 1.6 to 3 times too large.", "The remaining notes are on the crystal's structure and ground state.", "Without a U, r²SCAN can turn an insulating oxide or halide with moments into a metal.", "r²SCAN can give a metal moments that are too large, or that the real one lacks, and can choose the wrong order."], "caution": "Some of these results are doubtful; see the notes after them.", "structure": {"cell": {"a": 4.124, "c": 21.536}, "sites": [["Ba", "2a", 0, 0, 0], ["Ba", "2a", 0, 0, 0.1763], ["Ba", "2a", 0, 0, 0.369], ["Zr", "2a", 0, 0, 0.7773], ["Ru", "2a", 0, 0, 0.5845], ["O", "2a", 0, 0, 0.4925], ["O", "2a", 0, 0, 0.6775], ["O", "2a", 0, 0, 0.8748], ["O", "4b", 0, 0.5, 0.0853], ["O", "4b", 0, 0.5, 0.2765]], "relaxed_in": "r²SCAN", "starting_structure": "a calculated one, made by putting other elements into a structure from the Materials Project or the Crystallography Open Database and relaxing it with the learned potential PET-OMat"}, "values": {"sites": {"Ru": {"isomer_shift_mm_per_s": -0.41, "quadrupole_coupling_mm_per_s": 0.66, "Vzz_1e21_V_per_m2": 8.5, "asymmetry": 0.17, "Vzz_axis": "at right angles to c (towards a neighbouring O)", "contact_hyperfine_field_T": null}}}, "ground_state": {"method": "r²SCAN", "program": "dft", "energy_above_hull_meV_per_atom": 22, "magnetic_order": "antiferromagnetic", "kind_of_order_is_decided_in_this_method": false}, "notes_on_the_results": {"notes": ["At Ru, a coarser mesh of k-points changes the quadrupole coupling by 0.06 mm/s.", "At Ru the calculation gives a contact hyperfine field of size 33.1 T.", "By Löwdin's projections, Ru's d orbitals hold 6.25 electrons, and dxy + dx²−y² − (dxz + dyz)/2 − dz² is +0.10, with z along the axis of Vzz. These counts move charge from anions to cations, so they compare only between sites with like neighbours, and to about 0.03 electron. A positive imbalance makes Vzz more positive, but uneven p orbitals, which aren't counted, often outweigh it.", "The remaining notes are on the crystal's structure and ground state.", "The magnetic order is undecided, since the lowest states are too close to rank with confidence.", "In its magnetic order, a distortion shifts atoms by up to 0.01 Å, which is averaged out in the structure that is given.", "The ground state leaves out spin–orbit coupling, which is strong on Ru, and can change or remove the moments, and with them the order and any gap."]}, "run_times": {"this_property": ["r²SCAN single point with electric field gradients, 2 runs (24 atoms, spin-polarised): 82 s (240 k-points) and 3.3 min (576 k-points) on 16 vCPUs (AMD EPYC).", "r²SCAN single point (24 atoms, 288 k-points, spin-polarised): 1.9 min on 16 vCPUs (AMD EPYC).", "Together these used 1.7 vCPU-hours."]}}